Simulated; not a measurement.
{"formula": "V4P3", "space_group": "C2/m", "property": "altermagnetism and spin splitting", "method": {"name": "r²SCAN", "program": "dft", "known_error": "Its classing of a given order agreed with a second analysis for all 137 antiferromagnets in our tests, so it is as sure as the calculated order and structure."}, "notes": ["In the calculated order, spins are opposed in all of the V2–V5 pairs at 2.61 Å and in all of the V2–V4 pairs at 2.76 Å. An element's sites are numbered as they come in the structure. The real crystal's pattern can be another.", "The remaining notes are on the crystal's structure and ground state.", "r²SCAN can give a metal moments that are too large, or that the real one lacks, and can choose the wrong order."], "structure": {"cell": {"a": 13.344, "b": 3.204, "c": 8.896, "beta": 99.4}, "sites": [["V", "2a", 0, 0, 0], ["V", "2c", 0, 0, 0.5], ["V", "4i", 0.2231, 0, 0.1642], ["V", "4i", 0.3425, 0, 0.56], ["V", "4i", 0.4392, 0, 0.2714], ["P", "4i", 0.0699, 0, 0.2643], ["P", "4i", 0.1792, 0, 0.6515], ["P", "4i", 0.364, 0, 0.0144]], "relaxed_in": "r²SCAN", "starting_structure": "a guess, made by putting other elements into another crystal's structure, and relaxing or resizing it with learned potentials"}, "values": {"is_altermagnet": false, "largest_spin_moment_within_a_sphere_μB": 1.25}, "ground_state": {"method": "r²SCAN", "program": "dft", "energy_above_hull_meV_per_atom": 12, "magnetic_order": "antiferromagnetic"}, "notes_on_the_results": {"notes": ["It isn't an altermagnet, since a translation takes one spin's atoms to the other's, which makes the two spins' bands the same at every k-point. None of the orders that were searched is one.", "The remaining notes are on the crystal's structure and ground state.", "The crystal lies 12 meV per atom above another structure of this formula, one from the Materials Project in space group Cmcm."]}}